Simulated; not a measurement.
{"formula": "Ni6GaAl3", "space_group": "P2_1/m", "property": "orbital make-up of the electronic states", "method": {"name": "r²SCAN, with Löwdin's projections of the states", "program": "our DFT code", "known_error": "In our tests on 61 crystals, our DFT code and VASP agreed within 0.05 eV on a centre and 1 point on a share nine times in ten, but another choice of orbitals often changes a share by 10 to 60% of itself, and typically moves a centre by 0.1 eV, or by 0.3 for an early metal's d and 0.7 for a metal's p."}, "notes": ["Our DFT code projects the states on free atoms' orbitals, made orthogonal by Löwdin's method, and our own script averages over energy, so counts and shares are approximate.", "A shell's centre is the mean energy of the middle 80% of its filled states, over all its element's atoms, and its marks are the means around their 10% and 90% points. Its count includes its share of the bonds, so a formally empty shell has one too.", "Energies are from the Fermi level, and states are counted down to −12 eV, or −17 for Ga 4s, Ga 4p and Al 3p. A shell may have gaps between its marks, so its centre is a mean and needn't be a level. Weight in a distant band can pull a mark far out, and the centre too.", "Densities of states are of both spins, and are converged to about 5%, except beside narrow peaks and in dips. Those at the Fermi level are averaged over about 0.1 eV, so beside a steep edge they take in its tail.", "The rest of the states lies in shells that aren't named, such as most elements' outer s, or in no orbital, as between the atoms. Most metals' empty p shells aren't projected on, so their neighbours' counts and shares take in part of that weight."], "values": {"filled_shells": {"Ni 3d": {"electrons_per_atom": 8.9, "centre_eV": -2.12, "lower_mark_eV": -3.9, "upper_mark_eV": -0.7}, "Ga 4s": {"electrons_per_atom": 1.2, "centre_eV": -7.74, "lower_mark_eV": -10.5, "upper_mark_eV": -4.0}, "Ga 4p": {"electrons_per_atom": 2.5, "centre_eV": -4.43, "lower_mark_eV": -8.3, "upper_mark_eV": -1.5}, "Al 3p": {"electrons_per_atom": 2.4, "centre_eV": -4.51, "lower_mark_eV": -8.4, "upper_mark_eV": -1.5}}, "states_at_the_fermi_level_per_eV_per_atom": 0.53, "mean_states_per_eV_per_atom_in_ranges_from_the_fermi_level": {"−1.5 to 0 eV": 1.04, "−0.3 to 0 eV": 0.67, "0 to 0.3 eV": 0.47, "0 to 1.5 eV": 0.34}, "shares_at_the_fermi_level_percent": {"Ni 3d": 71, "Al 3p": 14, "Ga 4p": 5, "Ga 4s": 1, "the rest": 9}, "states_at_the_fermi_level_per_eV_per_atom_of_its_element": {"Ni 3d": 0.62, "Ga 4s": 0.052, "Ga 4p": 0.28, "Al 3p": 0.24}}, "structure": {"cell": {"a": 6.961, "b": 4.018, "c": 8.537, "beta": 106.22}, "sites": [["Ni", "2e", 0.0491, 0.25, 0.4043], ["Ni", "2e", 0.2523, 0.25, 0.9984], ["Ni", "2e", 0.3506, 0.25, 0.3039], ["Ni", "2e", 0.4438, 0.25, 0.6016], ["Ni", "2e", 0.6501, 0.25, 0.1959], ["Ni", "2e", 0.8534, 0.25, 0.7998], ["Ga", "2e", 0.5562, 0.25, 0.8913], ["Al", "2e", 0.1487, 0.25, 0.7006], ["Al", "2e", 0.7382, 0.25, 0.5017], ["Al", "2e", 0.9593, 0.25, 0.1049]], "relaxed_in": "r²SCAN", "starting_structure": "a calculated one from the Alexandria database"}, "ground_state": {"method": "r²SCAN", "program": "our DFT code", "energy_above_hull_meV_per_atom": 38, "magnetic_order": "none"}, "notes_on_the_results": {"notes": ["Within 1.5 eV of the Fermi level the density of states, per eV and atom and averaged over about 0.1 eV, is highest (2.30) at −0.80 eV. It stays above half of that from −0.97 to −0.63 eV. Within 1.5 eV of the Fermi level it is lowest (0.23) at the upper end of that range."]}, "run_times": {"this_property": ["Our DFT code, r²SCAN single point with density of states (20 atoms, 270 k-points, 1,280-point k-mesh for the density of states): 67 s on 16 vCPUs (AMD EPYC)."]}}